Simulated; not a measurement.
{"formula": "Ba3CaLa2Cu6O13", "space_group": "Cm", "property": "Bader charges", "method": {"name": "r²SCAN+U (U = 3 eV on Cu), with Bader's analysis of the density", "program": "our DFT code", "known_error": "In our tests on over 100 crystals, our DFT code's and VASP's mean charges of an element differed by 0.01 e in the median, and by about 0.3 e at most, in perchlorates, where our DFT code's match a calculation with all the electrons."}, "notes": ["Sites are numbered by element in the order of the structure's list, and are given only where an element's atoms differ by 0.05 e or more.", "A Bader charge is not an oxidation state: in a salt it's usually smaller, and in an alloy it also counts how the atoms share the space.", "Our own script averages the atoms' charges, and gives any maximum of the density on a bond between two like atoms of a non-metal or metalloid to those atoms.", "The remaining notes are on the crystal's structure and ground state.", "In our tests on ten oxides and oxychlorides of divalent Cu, the gap in r²SCAN with a U missed measured ones by 0.4 eV on average, and was from 1.0 too narrow to 0.4 too wide.", "r²SCAN+U can choose the wrong magnetic order, or give one to a crystal that really has none."], "caution": "The crystal's structure or ground state is in some doubt; see the notes after the results.", "values": {"mean_charges_e": {"Ba": 1.55, "Ca": 1.6, "La": 2.12, "Cu": 1.03, "O": -1.28}, "charges_of_unlike_sites_e": {"Cu1": 1.1, "Cu2": 1.09, "Cu3": 0.9, "O1": -1.29, "O2": -1.28, "O3": -1.29, "O4": -1.28, "O5": -1.19, "O6": -1.31, "O7": -1.29, "O8": -1.28, "O9": -1.29}, "mean_basin_volumes_Å3": {"Ba": 23.4, "Ca": 12.5, "La": 17.1, "Cu": 11.9, "O": 13.1}}, "structure": {"cell": {"a": 7.774, "b": 7.891, "c": 12.284, "beta": 107.67}, "sites": [["Ba", "2a", 0, 0, 0], ["Ba", "2a", 0.1951, 0, 0.3779], ["Ba", "2a", 0.5107, 0, 0.0115], ["Ca", "2a", 0.6905, 0, 0.3934], ["La", "2a", 0.3513, 0, 0.6899], ["La", "2a", 0.8506, 0, 0.6877], ["Cu", "4b", 0.025, 0.2505, 0.5326], ["Cu", "4b", 0.175, 0.2496, 0.8432], ["Cu", "4b", 0.3511, 0.2748, 0.2004], ["O", "2a", 0.0284, 0, 0.5476], ["O", "2a", 0.1657, 0, 0.8245], ["O", "2a", 0.5396, 0, 0.5585], ["O", "2a", 0.6666, 0, 0.8269], ["O", "2a", 0.7919, 0, 0.2288], ["O", "4b", 0.27, 0.241, 0.0456], ["O", "4b", 0.2865, 0.2505, 0.5546], ["O", "4b", 0.4159, 0.2506, 0.8244], ["O", "4b", 0.4692, 0.2074, 0.3452]], "relaxed_in": "r²SCAN+U (U = 3 eV on Cu)", "starting_structure": "a calculated one from the Alexandria database"}, "ground_state": {"method": "r²SCAN+U", "program": "our DFT code", "energy_above_hull_meV_per_atom": 30, "magnetic_order": "antiferromagnetic"}, "notes_on_the_results": {"notes": ["The remaining notes are on the crystal's structure and ground state.", "Another structure of this formula, one from the Materials Project in space group Cm too but with its atoms arranged differently, lies 10 meV per atom below the crystal."]}, "run_times": {"this_property": ["Our DFT code, r²SCAN+U single point with Bader charges (25 atoms, 120 k-points, spin-polarised): 1.9 min on 16 vCPUs (AMD EPYC)."]}}